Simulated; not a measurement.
{"material": "amorphous Ta₂O₅ on monolayer MoS₂", "family": "amorphous insulators on monolayer channels", "design": {"channel": "MoS2", "host": "Ta", "guest": null, "share": 0.1, "nitrogen": 0}, "what": "one periodic stack of amorphous Ta₂O₅ and monolayer MoS₂, with two interfaces", "formula": "Mo12Ta30H8O79S24", "method": "A stack is periodic, with one perfect trigonal prismatic sheet of 12 formula units between the two faces of a film of the insulator. The film was melted and quenched alone by the learned potential PET-MAD, with every mass set to 25 u, and four hydrogens on each face, which extra anions balance (two H₂O in an oxide). Restraints kept it within 21 Å, the anions apart, and each hydrogen on an anion near its face. That potential, with D3's dispersion, laid the sheet on the film and set the stack's height. Then r²SCAN+rVV10 relaxed its atoms for up to about eight steps at Γ, and r²SCAN at one other k-point lined up the sheet and the film's middle by the potentials at their atoms. The insulator's edges are medians over 6 cells of the glass alone, which PET-MAD quenched and r²SCAN relaxed. They are from PBE0 with 1/ε∞ of exact exchange, in one snapshot of PET-MAD's zero-point and 300 K vibrations. The sheet is cut from the 2H crystal, as r²SCAN+rVV10 relaxes that. Its edges are the free sheet's in HSE06, each moved as spin–orbit coupling moves r²SCAN's. The code is our DFT code, but for the crystal, the spin–orbit shifts and the glass's ε∞, which are VASP's.", "check_against_measurements": {"summary": "This method failed its check, against 20 barriers for holes by photoemission on MoS₂ and WS₂ of one or more layers. A change of insulator was 1.31 eV off (root mean square), where 0.5 was allowed and predicting no change gives 1.28. The values were 1.0 eV off, and the worst, one each of TiO₂ and ZnO, 2.5 eV. Three changes of channel on silica were 0.95 eV off, against 0.57. Six conduction edges by internal photoemission were from 0.4 eV too low to 1.4 eV too high. These figures are from before hydrogen was tethered to the anions in the melt. The channel's gap, which the barrier for electrons subtracts, is unchecked, as are the density, the permittivity and the bonds.", "properties": {}}, "caveats": ["The barriers rest on the dipoles of the film's faces, which the potential and the assumed amount of hydrogen set, and the standard errors leave that out. The potential feels no long-range field, and nothing keeps a film unpolarised. So a stack's barriers are for the film's middle, between faces whose own can differ by 2 eV. An insulator that is grown on a sheet may meet it quite differently, and its screening of the sheet's gap isn't included.", "A stack has a gap if r²SCAN gives it over 0.3 eV at its one k-point. The others are averaged in, and the mean is unsound if they are the majority.", "By our own rule, a cell is partly crystallised if its cations' strongest Bragg peak is over half a perfect crystal's. Glassy ones have 0.15 to 0.4 of it, and some lie between.", "The hybrid's gaps of these glasses can miss those of real films by about 2 eV either way. Silica's is 9.9 eV against a measured 8.9 (Afanas'ev and Stesmans, 2000).", "The quick quench leaves defects in some films, such as molecules of water, or silicon with under four anions."], "this_stack": {"electron_barrier_ev": 0.209, "hole_barrier_ev": 3.382, "r2scan_gap_at_one_k_point_ev": 1.431}, "mean_of_all_stacks": {"electron_barrier_ev": 1.16, "hole_barrier_ev": 2.431, "percent_with_a_gap": 100.0}, "partly_crystallised": false, "strongest_bragg_peak_of_the_cations": 0.323, "closest_pair_across_without_hydrogen": {"atoms": "S–O", "angstrom": 3.0}, "hydrogens_on_no_anion": 0, "oxygens_with_two_or_more_hydrogens": 1, "quench_ps": 14.1, "structure_from_learned_potential": {"lattice_angstrom": [[11.0, 0.0, 0.0], [-5.5, 9.526, 0.0], [0.0, 0.0, 24.898]], "sites_fractional": [["Mo", 0.1506, 0.6591, 0.0496], ["S", 0.8187, 0.3281, 0.9872], ["S", 0.8179, 0.327, 0.112], ["Mo", 0.3176, 0.9954, 0.0502], ["S", 0.9848, 0.6618, 0.9877], ["S", 0.9853, 0.6599, 0.1123], ["Mo", 0.1512, 0.1611, 0.0513], ["S", 0.8183, 0.8277, 0.9883], ["S", 0.8181, 0.8283, 0.1134], ["Mo", 0.3174, 0.4933, 0.0503], ["S", 0.9854, 0.1602, 0.9882], ["S", 0.9841, 0.1618, 0.1131], ["Mo", 0.4852, 0.8276, 0.0504], ["S", 0.1516, 0.493, 0.9872], ["S", 0.1502, 0.4929, 0.1122], ["Mo", 0.4842, 0.3271, 0.0505], ["S", 0.1503, 0.9964, 0.989], ["S", 0.1517, 0.9944, 0.1137], ["Mo", 0.6515, 0.6614, 0.0507], ["S", 0.3172, 0.3264, 0.9883], ["S", 0.3185, 0.3281, 0.1134], ["Mo", 0.8182, 0.9945, 0.0506], ["S", 0.4849, 0.6606, 0.988], ["S", 0.4839, 0.661, 0.113], ["Mo", 0.6512, 0.1612, 0.0496], ["S", 0.3191, 0.8282, 0.9885], ["S", 0.3165, 0.8274, 0.1112], ["Mo", 0.8184, 0.494, 0.0499], ["S", 0.484, 0.1614, 0.9876], ["S", 0.4851, 0.1608, 0.1128], ["Mo", 0.9849, 0.8281, 0.0508], ["S", 0.6511, 0.4948, 0.9881], ["S", 0.6519, 0.4945, 0.1128], ["Mo", 0.9848, 0.327, 0.0498], ["S", 0.6516, 0.994, 0.9877], ["S", 0.6508, 0.9958, 0.1124], ["O", 0.3818, 0.9963, 0.7984], ["Ta", 0.9039, 0.328, 0.6377], ["O", 0.8343, 0.3015, 0.3509], ["O", 0.055, 0.018, 0.4144], ["O", 0.9162, 0.4559, 0.2368], ["Ta", 0.9192, 0.2748, 0.4193], ["O", 0.9879, 0.2824, 0.5733], ["O", 0.032, 0.6447, 0.7157], ["Ta", 0.5365, 0.9843, 0.7475], ["Ta", 0.9181, 0.607, 0.5559], ["O", 0.8537, 0.0024, 0.7751], ["O", 0.3585, 0.1602, 0.2396], ["O", 0.4784, 0.9623, 0.6089], ["O", 0.5831, 0.8857, 0.7947], ["O", 0.6095, 0.3606, 0.3013], ["Ta", 0.9927, 0.4919, 0.7698], ["O", 0.7775, 0.5356, 0.5045], ["O", 0.64, 0.9655, 0.6915], ["O", 0.1636, 0.1825, 0.7614], ["O", 0.0565, 0.7828, 0.5273], ["O", 0.0865, 0.3678, 0.4729], ["O", 0.5492, 0.8547, 0.324], ["Ta", 0.2329, 0.8191, 0.8357], ["O", 0.6519, 0.688, 0.7354], ["O", 0.2644, 0.0717, 0.3589], ["Ta", 0.7228, 0.67, 0.4589], ["O", 0.6827, 0.1873, 0.2532], ["Ta", 0.0585, 0.6487, 0.2542], ["O", 0.7616, 0.0736, 0.393], ["O", 0.8014, 0.7944, 0.2758], ["Ta", 0.6613, 0.9625, 0.6149], ["O", 0.2584, 0.1294, 0.8518], ["O", 0.3859, 0.6678, 0.6389], ["O", 0.6474, 0.4869, 0.4181], ["O", 0.3587, 0.7643, 0.8659], ["O", 0.289, 0.2715, 0.4507], ["O", 0.3233, 0.3045, 0.3316], ["Ta", 0.7789, 0.3588, 0.2912], ["O", 0.1863, 0.8185, 0.6432], ["O", 0.1838, 0.8756, 0.8922], ["O", 0.6662, 0.7866, 0.6335], ["Ta", 0.7115, 0.6472, 0.6647], ["O", 0.8928, 0.5677, 0.3221], ["Ta", 0.9924, 0.1774, 0.7537], ["O", 0.3537, 0.8422, 0.7147], ["O", 0.2377, 0.0324, 0.7022], ["Ta", 0.6126, 0.8979, 0.3925], ["Ta", 0.9821, 0.1219, 0.5367], ["O", 0.9762, 0.215, 0.6834], ["O", 0.1077, 0.5028, 0.6264], ["O", 0.0127, 0.7711, 0.2311], ["O", 0.4619, 0.0461, 0.3288], ["Ta", 0.302, 0.1893, 0.5226], ["O", 0.1609, 0.7118, 0.3224], ["O", 0.335, 0.5701, 0.54], ["O", 0.8504, 0.439, 0.599], ["O", 0.6468, 0.7525, 0.412], ["O", 0.2115, 0.6707, 0.2141], ["O", 0.576, 0.8441, 0.5526], ["O", 0.2022, 0.2771, 0.5507], ["Ta", 0.0255, 0.6461, 0.3784], ["O", 0.6815, 0.4732, 0.6952], ["Ta", 0.4175, 0.2053, 0.3045], ["O", 0.5145, 0.1862, 0.4204], ["O", 0.0947, 0.0346, 0.5223], ["O", 0.0835, 0.6269, 0.8227], ["O", 0.8494, 0.0098, 0.5854], ["Ta", 0.1406, 0.4524, 0.5388], ["O", 0.9169, 0.7115, 0.4212], ["O", 0.0561, 0.2554, 0.3768], ["O", 0.7827, 0.3022, 0.4632], ["O", 0.7003, 0.9443, 0.2352], ["O", 0.4763, 0.2788, 0.7725], ["O", 0.5114, 0.1358, 0.6924], ["O", 0.9883, 0.3215, 0.7935], ["O", 0.119, 0.8819, 0.783], ["O", 0.9089, 0.8186, 0.6966], ["O", 0.8535, 0.3657, 0.7069], ["Ta", 0.0596, 0.8865, 0.4646], ["O", 0.5044, 0.2985, 0.5172], ["Ta", 0.6617, 0.3291, 0.7436], ["Ta", 0.5099, 0.6574, 0.5772], ["O", 0.0144, 0.4919, 0.4089], ["O", 0.8527, 0.7881, 0.8276], ["O", 0.6645, 0.1679, 0.7734], ["O", 0.4328, 0.9142, 0.2188], ["O", 0.5927, 0.6214, 0.5142], ["O", 0.3304, 0.114, 0.5902], ["O", 0.1749, 0.8272, 0.4158], ["O", 0.4595, 0.8999, 0.425], ["O", 0.863, 0.8367, 0.4891], ["Ta", 0.0778, 0.8345, 0.7081], ["Ta", 0.6368, 0.3439, 0.4613], ["Ta", 0.1917, 0.2008, 0.3876], ["O", 0.178, 0.5362, 0.7327], ["O", 0.2826, 0.033, 0.4721], ["O", 0.8501, 0.6759, 0.6109], ["Ta", 0.3641, 0.0001, 0.4021], ["O", 0.5513, 0.5351, 0.6201], ["O", 0.8907, 0.1239, 0.4765], ["Ta", 0.7051, 0.8005, 0.7954], ["Ta", 0.2351, 0.6584, 0.6736], ["Ta", 0.2976, 0.119, 0.7797], ["O", 0.5815, 0.6881, 0.8504], ["O", 0.803, 0.4512, 0.7916], ["O", 0.7433, 0.1644, 0.6165], ["O", 0.0582, 0.5598, 0.5291], ["Ta", 0.5713, 0.9876, 0.265], ["Ta", 0.3653, 0.0155, 0.6436], ["H", 0.88, 0.7924, 0.2575], ["H", 0.7352, 0.6976, 0.2835], ["H", 0.3008, 0.7631, 0.2121], ["H", 0.7414, 0.8862, 0.2478], ["H", 0.2262, 0.056, 0.8792], ["H", 0.953, 0.8334, 0.8213], ["H", 0.4971, 0.6935, 0.8562], ["H", 0.3841, 0.7818, 0.9034]]}, "structure_after_r2scan": {"lattice_angstrom": [[11.0, 0.0, 0.0], [-5.5, 9.526, 0.0], [0.0, 0.0, 24.898]], "sites_fractional": [["Mo", 0.161, 0.6771, 0.0501], ["S", 0.828, 0.3446, 0.9875], ["S", 0.8275, 0.3434, 0.113], ["Mo", 0.3284, 0.0119, 0.0498], ["S", 0.9938, 0.6769, 0.9878], ["S", 0.9952, 0.6775, 0.1132], ["Mo", 0.1615, 0.1781, 0.0507], ["S", 0.8283, 0.8443, 0.9878], ["S", 0.8286, 0.8446, 0.1133], ["Mo", 0.328, 0.5111, 0.0505], ["S", 0.9949, 0.1774, 0.9877], ["S", 0.9945, 0.178, 0.1133], ["Mo", 0.4957, 0.8447, 0.0504], ["S", 0.1615, 0.5105, 0.9874], ["S", 0.1608, 0.5107, 0.113], ["Mo", 0.4949, 0.3444, 0.0505], ["S", 0.161, 0.0123, 0.9879], ["S", 0.1621, 0.0111, 0.1132], ["Mo", 0.6618, 0.6778, 0.0506], ["S", 0.3281, 0.3445, 0.9879], ["S", 0.3284, 0.3447, 0.1134], ["Mo", 0.8283, 0.0111, 0.0505], ["S", 0.4952, 0.6776, 0.9878], ["S", 0.4949, 0.678, 0.1134], ["Mo", 0.6611, 0.1775, 0.05], ["S", 0.3292, 0.844, 0.9879], ["S", 0.3281, 0.8451, 0.1119], ["Mo", 0.828, 0.5108, 0.0506], ["S", 0.495, 0.1785, 0.9872], ["S", 0.4948, 0.1773, 0.1131], ["Mo", 0.9951, 0.8444, 0.0504], ["S", 0.6616, 0.5112, 0.9878], ["S", 0.6615, 0.5108, 0.1134], ["Mo", 0.9946, 0.3442, 0.0502], ["S", 0.662, 0.0109, 0.9875], ["S", 0.6615, 0.0115, 0.1131], ["O", 0.371, 0.9734, 0.7936], ["Ta", 0.8956, 0.2959, 0.6328], ["O", 0.8492, 0.3357, 0.348], ["O", 0.0563, 0.0292, 0.4213], ["O", 0.9048, 0.4957, 0.2363], ["Ta", 0.9043, 0.2708, 0.4106], ["O", 0.9833, 0.2408, 0.5727], ["O", 0.024, 0.619, 0.7102], ["Ta", 0.5245, 0.9581, 0.7456], ["Ta", 0.9254, 0.5964, 0.5558], ["O", 0.8463, 0.9763, 0.7745], ["O", 0.3643, 0.1695, 0.2441], ["O", 0.4621, 0.9462, 0.6039], ["O", 0.5812, 0.8693, 0.7925], ["O", 0.6089, 0.3802, 0.306], ["Ta", 0.9827, 0.4641, 0.765], ["O", 0.7893, 0.5412, 0.5042], ["O", 0.6184, 0.9382, 0.6864], ["O", 0.1563, 0.1619, 0.7586], ["O", 0.0571, 0.785, 0.5318], ["O", 0.0391, 0.2962, 0.4808], ["O", 0.5469, 0.8614, 0.3363], ["Ta", 0.2258, 0.7939, 0.8321], ["O", 0.6369, 0.6681, 0.7296], ["O", 0.2617, 0.0761, 0.3624], ["Ta", 0.741, 0.6905, 0.459], ["O", 0.685, 0.2036, 0.2595], ["Ta", 0.0617, 0.6774, 0.2605], ["O", 0.7648, 0.0994, 0.3674], ["O", 0.8262, 0.8323, 0.3016], ["Ta", 0.6394, 0.938, 0.6091], ["O", 0.2542, 0.1057, 0.8479], ["O", 0.3734, 0.6489, 0.6341], ["O", 0.6598, 0.5099, 0.4189], ["O", 0.3547, 0.7468, 0.8641], ["O", 0.2895, 0.2842, 0.4535], ["O", 0.3263, 0.3125, 0.3356], ["Ta", 0.7764, 0.3824, 0.2897], ["O", 0.1841, 0.7972, 0.6424], ["O", 0.1733, 0.8509, 0.8871], ["O", 0.6577, 0.7693, 0.6255], ["Ta", 0.6949, 0.6248, 0.66], ["O", 0.9005, 0.5881, 0.3307], ["Ta", 0.9817, 0.151, 0.7524], ["O", 0.3375, 0.792, 0.7209], ["O", 0.2253, 0.006, 0.6996], ["Ta", 0.64, 0.9314, 0.3996], ["Ta", 0.9368, 0.0905, 0.5164], ["O", 0.9566, 0.1831, 0.6823], ["O", 0.1049, 0.4695, 0.6191], ["O", 0.0293, 0.8157, 0.2496], ["O", 0.4636, 0.0557, 0.3335], ["Ta", 0.3116, 0.215, 0.5263], ["O", 0.1684, 0.7159, 0.3285], ["O", 0.3211, 0.567, 0.5293], ["O", 0.8556, 0.4205, 0.5953], ["O", 0.6715, 0.7795, 0.4157], ["O", 0.21, 0.703, 0.2174], ["O", 0.5453, 0.8198, 0.5483], ["O", 0.2571, 0.3283, 0.5584], ["Ta", 0.0363, 0.6516, 0.3847], ["O", 0.668, 0.4508, 0.6908], ["Ta", 0.421, 0.2141, 0.309], ["O", 0.5068, 0.2116, 0.4175], ["O", 0.1008, 0.0658, 0.5237], ["O", 0.0794, 0.6007, 0.8164], ["O", 0.812, 0.9903, 0.5695], ["Ta", 0.1334, 0.4296, 0.541], ["O", 0.9328, 0.729, 0.4282], ["O", 0.0562, 0.2608, 0.3772], ["O", 0.773, 0.2993, 0.4577], ["O", 0.7214, 0.9644, 0.2493], ["O", 0.4679, 0.2576, 0.7678], ["O", 0.4955, 0.1089, 0.689], ["O", 0.9739, 0.2944, 0.7913], ["O", 0.1061, 0.8536, 0.7799], ["O", 0.8973, 0.7983, 0.6949], ["O", 0.8416, 0.34, 0.7018], ["Ta", 0.0767, 0.903, 0.4712], ["O", 0.5141, 0.3126, 0.5182], ["Ta", 0.6547, 0.3079, 0.7385], ["Ta", 0.491, 0.6349, 0.5707], ["O", 0.0247, 0.4926, 0.4136], ["O", 0.8377, 0.7493, 0.8211], ["O", 0.6526, 0.1442, 0.7687], ["O", 0.4511, 0.9213, 0.2297], ["O", 0.602, 0.6244, 0.5128], ["O", 0.3266, 0.1134, 0.5894], ["O", 0.1866, 0.8364, 0.4217], ["O", 0.492, 0.9455, 0.4326], ["O", 0.877, 0.8665, 0.4929], ["Ta", 0.064, 0.8092, 0.7062], ["Ta", 0.6397, 0.3585, 0.46], ["Ta", 0.1939, 0.2082, 0.3904], ["O", 0.1558, 0.4947, 0.7251], ["O", 0.288, 0.0446, 0.4757], ["O", 0.8427, 0.6503, 0.6113], ["Ta", 0.3707, 0.0124, 0.4063], ["O", 0.535, 0.516, 0.6164], ["O", 0.8153, 0.0728, 0.4587], ["Ta", 0.6941, 0.7729, 0.7922], ["Ta", 0.2259, 0.6375, 0.6725], ["Ta", 0.2904, 0.0987, 0.7758], ["O", 0.5636, 0.6585, 0.8441], ["O", 0.7937, 0.429, 0.7865], ["O", 0.7273, 0.1434, 0.6127], ["O", 0.0548, 0.5409, 0.5243], ["Ta", 0.5862, 0.0018, 0.2765], ["Ta", 0.3523, 0.003, 0.6384], ["H", 0.9051, 0.8337, 0.2817], ["H", 0.7552, 0.7343, 0.3033], ["H", 0.3064, 0.7876, 0.2166], ["H", 0.7695, 0.9175, 0.266], ["H", 0.2179, 0.0317, 0.8753], ["H", 0.9392, 0.7971, 0.8189], ["H", 0.4844, 0.6691, 0.8548], ["H", 0.3733, 0.7667, 0.9023]]}, "definitions": "The barrier for holes is the channel's valence edge less the insulator's, and that for electrons is the insulator's conduction edge less the channel's. By our own rule, the glass's valence edge passes over one filled level for every 20 anions, which in oxides usually puts it 0.2 to 0.7 eV under the highest, and with nitrogen can put it further. Its conduction edge passes over up to as many empty levels that are spread over fewer than ten atoms.", "run_times": ["r²SCAN and HSE06 on the channel in our DFT code, 2 runs (3 to 12 atoms): 8 to 30 s each on 16 vCPUs (AMD EPYC, Intel Xeon).", "melt, quench and vibrations of the glass with PET-MAD, 6 runs (98 atoms): 900 to 1,981 s each on 4 vCPUs (AMD EPYC, Intel Xeon).", "r²SCAN relaxation of the glass in our DFT code, 6 runs (98 atoms): 135 to 507 s each on 16 vCPUs (AMD EPYC, Intel Xeon).", "levels of the glass in our DFT code, once with HSE06 and twice with dielectric-dependent PBE0, 6 runs (98 atoms): 205 to 414 s each on 16 vCPUs (AMD EPYC).", "melt and quench of the film with PET-MAD, 16 runs (117 atoms): 723 to 2,313 s each on 4 vCPUs (AMD EPYC, Intel Xeon).", "relaxation of the sheet on the film with PET-MAD and D3, 16 runs (153 atoms): 274 to 653 s each on 4 vCPUs (AMD EPYC, Intel Xeon).", "r²SCAN+rVV10 relaxation of the stack in our DFT code, 16 runs (153 atoms): 65 to 194 s each on 16 vCPUs (AMD EPYC, Intel Xeon)."]}